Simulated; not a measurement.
{"formula": "C22H12S4", "space_group": "C2/c", "property": "spin–orbit splittings at the band edges", "method": {"name": "r²SCAN with spin–orbit coupling", "program": "dft", "known_error": "In our tests on 11 semiconductors with no atom heavier than tellurium, r²SCAN's split-off energies were typically 5% under the measured ones (in Carrier and Wei, arXiv:cond-mat/0403409), while its gaps are usually too narrow, and its spin splittings have had only one test against measurement (Sakano et al., arXiv:1205.3005)."}, "notes": ["The bands, and so the gap, were made self-consistent with spin–orbit coupling, with no atom moved.", "The crystal has an inversion, which with time reversal keeps every level twofold, so no band's spins are split.", "Coordinates of k are in the reciprocal axes of the conventional cell."], "caution": "The crystal's structure or ground state is in some doubt; see the notes after the results.", "values": {"r²SCAN_gap_without_the_coupling_eV": 1.6, "r²SCAN_gap_with_the_coupling_eV": 1.6, "valence_top_at": "Γ", "conduction_bottom_at": "zone-boundary point k = (0.5, 0.5, 0)", "valence_spin_splitting_meV": 0, "valence_spin_splitting_coefficient_α_eV_Å": 0, "conduction_spin_splitting_meV": 0, "conduction_spin_splitting_coefficient_α_eV_Å": 0}, "structure": {"cell": {"a": 37.851, "b": 5.803, "c": 7.743, "beta": 93.39}, "sites": [["C", "8f", 0.0062, 0.1011, 0.0337], ["C", "8f", 0.0425, 0.1614, 0.0663], ["C", "8f", 0.0556, 0.3626, 0.1428], ["C", "8f", 0.0928, 0.3609, 0.1615], ["C", "8f", 0.1082, 0.162, 0.1001], ["C", "8f", 0.1459, 0.1644, 0.1122], ["C", "8f", 0.1582, 0.373, 0.1907], ["C", "8f", 0.1707, 0.0055, 0.057], ["C", "8f", 0.1942, 0.4194, 0.2183], ["C", "8f", 0.2065, 0.0539, 0.0821], ["C", "8f", 0.2182, 0.2584, 0.1631], ["H", "8f", 0.0126, 0.2322, 0.4306], ["H", "8f", 0.0388, 0.5006, 0.1845], ["H", "8f", 0.1619, 0.153, 0.4942], ["H", "8f", 0.203, 0.4216, 0.7808], ["H", "8f", 0.2256, 0.068, 0.5373], ["H", "8f", 0.2463, 0.2936, 0.1812], ["S", "8f", 0.0766, 0.0258, 0.5164], ["S", "8f", 0.124, 0.4445, 0.744]], "relaxed_in": "r²SCAN+rVV10", "starting_structure": "a measured one from the Crystallography Open Database"}, "ground_state": {"method": "r²SCAN+rVV10", "program": "dft", "energy_above_hull_meV_per_atom": 182, "magnetic_order": "none"}, "notes_on_the_results": {"notes": ["Without the coupling, neither edge is a threefold level that lies clear of the other bands, so no split-off energy is given.", "The remaining notes are on the crystal's structure and ground state.", "In our tests on crystals of molecules, so narrow a gap in r²SCAN+rVV10 was typically 25 to 40% narrower than HSE06's, which may itself be too narrow."]}, "run_times": {"this_property": ["r²SCAN single point, 2 runs (76 atoms): 9 s (15 k-points) and 23 s (49 k-points) on 16 vCPUs (Intel Xeon).", "r²SCAN single point with band energies, 3 runs (76 atoms, 15 k-points): from 12 s (bands at 15 k-points) to 29 s (bands at 44 k-points) on 16 vCPUs (Intel Xeon), summing to 68 s.", "r²SCAN+SOC single point with band energies (76 atoms, 15 k-points, with a search for the band edges over many further k-points): 46 s on 16 vCPUs (Intel Xeon).", "Together these used 39 vCPU-minutes."]}}